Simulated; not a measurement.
{"material": "amorphous SiO₂/largely crystalline HfO₂ with an oxide layer of 50% Pr and 50% Zr", "family": "dipole layers between amorphous silica and largely crystalline hafnia", "design": {"dopant": "Zr", "codopant": "Pr", "share": 50}, "added_cations_1e14_per_cm2": {"Pr": 3.63, "Zr": 3.63}, "method": "Learned potentials made this structure. NEP89 quenched the two films, and PET-MAD relaxed them, and then, with every mass set to 25 u, melted the middle of the stack at 5000 K, held it at 3200 K for 4.5 ps, cooled it to 1400 K in 9 ps and then to 100 K, and relaxed it. r²SCAN in our DFT code at 500 eV (PAW, Γ point, dipole correction) then relaxed it for up to 12 steps, towards 0.12 eV/Å. Atoms tagged 0 stayed where the potentials put them, and those tagged 2 moved as one body. The undoped stacks' and crystalline oxides' values were calculated beforehand in our DFT code, with the same PAW files. A threshold shift is the vacuum step of a blank, which is the same stack with a layer of HfO₂, less this stack's. The learned potential is poor for open 4f shells, so it melted La in place of Pr, and only the DFT relaxation tells the two apart. There Pr is trivalent, with its 4f electrons held in the core, so their levels are left out of the gap.", "check_against_measurements": "This method missed its check: for six elements, differences between mean shifts were 0.32 V off, where 0.25 was allowed and predicting no change gives 0.44. That supports a large change's direction, and not its size. The other quantities are unchecked. No measured shift was compared for Pr. No measured shift was compared for Zr.", "limits": "There is no silicon channel, gate metal or fixed charge, and the layer was put at the interface by hand. The potentials have no explicit long-range electrostatics. PET-MAD's energies favour large dipoles more than r²SCAN's do, so it probably exaggerates differences between layers. The slab's free faces can set its gap. The melt's height is fixed by an assumed volume for each oxide, which the added thickness mostly repeats.", "note": "This is one small glass. Its step scatters from glass to glass by 0.6 to 1.2 V, depending on the layer, so only the mean of many is a prediction. A state's shares are as our DFT code divides it among the atoms, and another division would give other shares.", "caution": "Some of these results are doubtful; see the notes after them.", "zero_of_the_shifts": "The blank only adds HfO₂ to HfO₂, which should shift nothing, yet its vacuum step lies 0.26 ± 0.05 V from that of the stack with no layer, for an unknown cause. So the zero of these shifts is unsure by about that much, and those from the blank were mostly more negative than the measured ones.", "threshold_shift_of_all_cells_V": {"mean": -0.477, "standard_error": 0.066, "cells": 127, "mean_from_the_stack_with_no_layer": -0.214}, "r2SCAN": {"vacuum_step_hafnia_less_silica_eV": -0.476, "slab_gap_eV": 3.788, "highest_filled_state_shares": {"O": 0.96, "Si": 0.0, "Hf": 0.04, "Pr": 0.0, "Zr": 0.0}, "lowest_empty_state_shares": {"O": 0.41, "Si": 0.0, "Hf": 0.39, "Pr": 0.14, "Zr": 0.05}, "threshold_shift_V": -0.5, "largest_force_left_eV_per_angstrom": 0.58, "dopants": {"Pr": {"effective_coordination_number": 6.06, "oxygen_bond_angstrom": 2.463, "share_of_its_oxygens_on_Si": 0.45, "share_of_its_oxygens_on_Hf": 0.45}, "Zr": {"effective_coordination_number": 5.17, "oxygen_bond_angstrom": 2.07, "share_of_its_oxygens_on_Si": 0.4, "share_of_its_oxygens_on_Hf": 0.55}}, "Si_O_Si_bridges": 43, "oxygens_on_one_Si": 10, "O_O_bonds": 0}, "structure_from_the_learned_potentials": {"cell_angstrom": [10.5, 10.5, 29.0], "elements": "O O O O O O Si O Si Si Si O O O O O Si Si Si O O O O O O Si Si Si O O O Si O O O O Si O O O O Si O O O O Si Si O O Si Si O O Si O O O O O Si Si Si Si O O O Si O O O Si O O Hf O O Hf O Hf O O O Hf O Hf O O O O Hf O Hf Hf Hf Hf O O O O O O Hf O O O Hf O Hf O O O O Hf O O Hf Hf O O O Hf O O Hf O Hf O O O Hf Hf O O O Hf Hf O O O O Hf O O Pr Zr Zr O Pr O O Pr O O O O O Zr Pr O O Zr O O O O", "tags": "1011100110110100010100100110001000010111100100001000111100111110010101012111221222212211122121112112112221111211222212122112211221112212211122211111111111111111111111", "positions_angstrom": [[7.893, 2.756, 9.522], [5.072, 6.774, 6.388], [7.512, 5.749, 9.478], [9.925, 4.705, 9.749], [8.864, 0.305, 14.583], [7.881, 7.636, 6.051], [1.552, 8.604, 6.394], [6.752, 8.145, 10.75], [4.207, 4.824, 9.607], [4.148, 9.952, 6.226], [7.925, 0.828, 13.336], [4.242, 5.96, 10.786], [2.979, 3.093, 6.296], [4.594, 2.693, 12.164], [3.766, 5.393, 8.118], [9.77, 1.144, 8.483], [4.413, 2.364, 6.527], [6.813, 9.729, 11.122], [8.202, 1.289, 8.887], [5.666, 4.085, 9.63], [1.189, 4.68, 7.877], [5.832, 3.13, 6.219], [0.765, 0.039, 12.742], [2.469, 7.542, 7.258], [9.342, 5.638, 5.33], [10.202, 7.378, 10.764], [3.406, 2.414, 11.115], [9.357, 4.074, 5.777], [6.7, 7.83, 8.243], [0.802, 9.751, 7.257], [0.803, 10.056, 9.99], [0.252, 5.694, 8.738], [4.373, 0.968, 5.679], [9.897, 6.681, 7.738], [2.63, 5.498, 5.795], [9.028, 7.936, 9.802], [3.447, 0.871, 8.68], [7.93, 4.258, 11.44], [3.183, 3.664, 10.075], [5.907, 5.202, 12.814], [9.565, 6.306, 11.81], [7.42, 2.819, 6.499], [1.883, 1.278, 8.497], [3.503, 5.211, 13.354], [0.444, 3.66, 5.689], [4.423, 2.023, 8.115], [1.805, 4.212, 6.42], [0.62, 0.262, 8.496], [7.744, 9.965, 12.439], [3.784, 10.035, 7.819], [9.432, 7.019, 6.198], [6.34, 7.835, 6.665], [3.677, 1.021, 10.276], [0.879, 6.755, 9.816], [7.505, 7.358, 9.55], [2.026, 2.28, 11.921], [8.34, 2.939, 5.091], [7.462, 1.465, 7.432], [4.531, 7.588, 12.845], [5.321, 9.967, 11.724], [4.576, 6.011, 12.399], [9.457, 4.755, 11.321], [4.19, 9.186, 12.618], [3.541, 6.37, 6.843], [8.438, 3.956, 7.175], [7.467, 0.147, 9.865], [2.795, 9.296, 5.521], [7.234, 4.184, 9.956], [5.598, 9.187, 6.101], [0.362, 8.366, 11.829], [0.24, 7.899, 5.654], [1.301, 9.661, 11.493], [7.825, 3.144, 21.891], [1.238, 1.89, 19.834], [4.977, 6.548, 19.563], [1.06, 9.782, 19.051], [7.824, 10.145, 21.892], [3.986, 1.39, 22.388], [5.981, 4.556, 15.657], [1.321, 6.64, 23.483], [7.868, 1.392, 23.848], [10.353, 6.642, 22.089], [10.352, 3.141, 22.091], [6.514, 3.18, 19.909], [2.616, 4.89, 23.859], [1.321, 3.14, 23.484], [6.643, 7.834, 19.257], [3.876, 1.54, 20.215], [1.126, 4.401, 19.082], [7.868, 4.892, 23.846], [6.575, 3.139, 23.478], [8.109, 3.259, 18.721], [9.238, 4.891, 22.376], [10.028, 3.033, 19.57], [4.205, 4.06, 16.777], [7.889, 10.273, 19.747], [0.175, 1.39, 23.904], [1.562, 7.225, 14.355], [4.391, 6.106, 17.718], [5.429, 1.389, 23.909], [4.272, 2.699, 15.228], [9.688, 4.746, 16.562], [1.321, 10.139, 23.484], [0.174, 4.891, 23.905], [2.575, 6.643, 21.902], [5.746, 8.527, 15.996], [7.564, 4.285, 16.953], [7.573, 6.215, 17.662], [4.665, 10.312, 19.424], [10.351, 10.14, 22.093], [0.432, 2.559, 14.67], [1.386, 7.547, 17.037], [5.099, 10.14, 22.096], [6.575, 6.639, 23.477], [2.616, 1.393, 23.861], [5.428, 8.389, 23.909], [7.243, 8.252, 17.224], [9.238, 1.39, 22.376], [9.104, 1.302, 20.243], [2.573, 3.144, 21.901], [7.826, 6.644, 21.891], [8.254, 6.535, 19.737], [5.694, 3.467, 18.071], [2.616, 8.392, 23.858], [3.988, 8.39, 22.387], [8.956, 8.481, 20.247], [2.741, 3.233, 19.773], [5.428, 4.89, 23.909], [7.867, 8.391, 23.846], [6.35, 1.126, 20.075], [1.634, 0.834, 18.072], [10.409, 8.675, 17.956], [0.174, 8.389, 23.906], [5.099, 3.14, 22.096], [3.545, 0.019, 17.738], [6.575, 10.139, 23.478], [9.239, 8.39, 22.376], [10.486, 2.165, 17.735], [4.216, 8.425, 20.116], [0.529, 10.384, 16.472], [5.1, 6.639, 22.094], [3.986, 4.89, 22.388], [2.573, 10.146, 21.902], [9.267, 4.83, 20.326], [5.191, 0.377, 15.827], [9.702, 1.65, 15.99], [0.273, 2.004, 12.787], [8.654, 9.787, 17.954], [1.388, 5.02, 14.015], [6.557, 1.543, 13.876], [8.815, 1.811, 12.429], [3.437, 7.442, 15.791], [3.011, 2.75, 17.83], [7.971, 2.515, 16.062], [10.487, 4.002, 12.276], [2.834, 9.274, 11.697], [9.036, 8.108, 16.18], [5.508, 3.428, 13.761], [10.396, 8.806, 14.527], [6.524, 5.254, 20.045], [6.202, 10.074, 18.135], [0.7, 5.576, 17.492], [3.995, 9.761, 14.126], [3.939, 4.835, 20.243], [2.421, 5.086, 16.2], [10.013, 6.798, 18.635]]}, "structure_after_r2SCAN": {"cell_angstrom": [10.5, 10.5, 29.0], "elements": "O O O O O O Si O Si Si Si O O O O O Si Si Si O O O O O O Si Si Si O O O Si O O O O Si O O O O Si O O O O Si Si O O Si Si O O Si O O O O O Si Si Si Si O O O Si O O O Si O O Hf O O Hf O Hf O O O Hf O Hf O O O O Hf O Hf Hf Hf Hf O O O O O O Hf O O O Hf O Hf O O O O Hf O O Hf Hf O O O Hf O O Hf O Hf O O O Hf Hf O O O Hf Hf O O O O Hf O O Pr Zr Zr O Pr O O Pr O O O O O Zr Pr O O Zr O O O O", "tags": "1011100110110100010100100110001000010111100100001000111100111110010101012111221222212211122121112112112221111211222212122112211221112212211122211111111111111111111111", "positions_angstrom": [[7.843, 2.754, 9.486], [5.072, 6.774, 6.388], [7.619, 5.752, 9.518], [9.98, 4.656, 9.744], [9.534, 0.602, 14.034], [7.881, 7.636, 6.051], [1.552, 8.604, 6.394], [6.735, 8.137, 10.726], [4.246, 4.859, 9.578], [4.148, 9.952, 6.226], [8.383, 0.896, 12.886], [4.207, 6.047, 10.692], [2.979, 3.093, 6.296], [4.971, 2.787, 11.924], [3.766, 5.393, 8.118], [9.77, 1.144, 8.483], [4.413, 2.364, 6.527], [6.896, 9.72, 11.053], [8.202, 1.289, 8.887], [5.723, 4.185, 9.54], [1.189, 4.68, 7.877], [5.832, 3.13, 6.219], [1.336, 0.071, 12.523], [2.469, 7.542, 7.258], [9.342, 5.638, 5.33], [10.207, 7.382, 10.782], [3.606, 2.496, 11.14], [9.357, 4.074, 5.777], [6.7, 7.83, 8.243], [0.802, 9.751, 7.257], [0.853, 9.947, 9.88], [0.252, 5.694, 8.738], [4.373, 0.968, 5.679], [9.897, 6.681, 7.738], [2.63, 5.498, 5.795], [9.036, 7.966, 9.821], [3.447, 0.871, 8.68], [8.051, 4.117, 11.45], [3.26, 3.684, 10.065], [6.28, 5.422, 12.23], [9.585, 6.27, 11.774], [7.42, 2.819, 6.499], [1.883, 1.278, 8.497], [4.113, 5.26, 13.386], [0.444, 3.66, 5.689], [4.423, 2.023, 8.115], [1.805, 4.212, 6.42], [0.62, 0.262, 8.496], [7.9, 9.944, 12.305], [3.784, 10.035, 7.819], [9.432, 7.019, 6.198], [6.34, 7.835, 6.665], [3.635, 1.065, 10.299], [0.874, 6.759, 9.811], [7.528, 7.354, 9.553], [2.392, 2.573, 12.176], [8.34, 2.939, 5.091], [7.462, 1.465, 7.432], [4.766, 7.672, 12.701], [5.415, 10.075, 11.619], [4.845, 6.115, 12.198], [9.568, 4.701, 11.333], [4.258, 9.198, 12.352], [3.541, 6.37, 6.843], [8.438, 3.956, 7.175], [7.471, 0.106, 9.771], [2.795, 9.296, 5.521], [7.275, 4.194, 9.973], [5.598, 9.187, 6.101], [0.411, 8.417, 11.793], [0.24, 7.899, 5.654], [1.486, 9.56, 11.302], [8.445, 3.672, 21.325], [1.833, 2.4, 19.344], [5.54, 7.031, 19.032], [1.737, 10.256, 18.646], [8.444, 10.674, 21.326], [4.606, 1.919, 21.822], [6.564, 4.901, 15.076], [1.941, 7.168, 22.917], [8.488, 1.921, 23.282], [10.973, 7.17, 21.523], [10.972, 3.67, 21.525], [7.19, 3.7, 19.364], [3.236, 5.418, 23.293], [1.941, 3.668, 22.918], [7.226, 8.301, 18.722], [4.478, 2.01, 19.665], [1.732, 4.897, 18.526], [8.488, 5.42, 23.28], [7.196, 3.667, 22.912], [8.751, 3.777, 18.129], [9.858, 5.419, 21.81], [10.672, 3.556, 19.01], [4.831, 4.363, 16.27], [8.51, 10.843, 19.19], [0.795, 1.918, 23.338], [1.861, 7.037, 13.991], [5.03, 6.568, 17.19], [6.049, 1.917, 23.343], [4.936, 2.888, 14.857], [10.285, 5.234, 15.945], [1.942, 10.667, 22.918], [0.794, 5.419, 23.339], [3.195, 7.172, 21.336], [6.186, 8.752, 15.374], [8.21, 4.699, 16.347], [8.114, 6.619, 17.129], [5.277, 10.802, 18.846], [10.971, 10.668, 21.527], [0.831, 2.546, 14.518], [1.859, 8.081, 16.453], [5.719, 10.668, 21.53], [7.195, 7.167, 22.911], [3.236, 1.922, 23.294], [6.048, 8.917, 23.343], [7.628, 8.605, 16.664], [9.858, 1.919, 21.81], [9.682, 1.862, 19.716], [3.193, 3.673, 21.335], [8.446, 7.172, 21.325], [8.832, 6.998, 19.16], [6.311, 3.957, 17.571], [3.236, 8.92, 23.292], [4.608, 8.918, 21.82], [9.595, 9.043, 19.542], [3.336, 3.73, 19.233], [6.048, 5.418, 23.343], [8.488, 8.92, 23.28], [6.94, 1.617, 19.41], [2.237, 1.297, 17.58], [10.949, 9.208, 17.658], [0.794, 8.917, 23.34], [5.719, 3.668, 21.53], [4.128, 0.469, 17.199], [7.195, 10.667, 22.912], [9.859, 8.918, 21.81], [11.093, 2.627, 17.222], [4.83, 8.942, 19.566], [1.196, 10.719, 16.101], [5.72, 7.167, 21.528], [4.606, 5.418, 21.822], [3.193, 10.674, 21.336], [9.843, 5.324, 19.774], [5.478, 0.552, 15.236], [9.983, 1.665, 15.872], [0.532, 1.939, 12.705], [9.418, 10.749, 17.438], [1.852, 4.781, 13.813], [7.093, 1.692, 13.473], [9.259, 1.611, 11.727], [3.962, 7.498, 15.218], [3.62, 3.114, 17.339], [8.52, 2.908, 15.506], [10.606, 3.983, 12.289], [3.0, 9.014, 11.324], [9.489, 8.724, 15.93], [6.127, 3.653, 13.346], [11.204, 8.95, 14.407], [7.105, 5.737, 19.522], [6.771, 10.449, 17.446], [1.254, 6.104, 16.932], [3.931, 9.782, 13.828], [4.516, 5.345, 19.696], [3.004, 5.37, 15.916], [10.611, 7.243, 18.145]]}, "notes_on_the_results": {"known_limit": "Where our DFT code holds a lanthanide's 4f shell in the core, it uses pslibrary's PAW files with an added f projector. That projector was set by agreement with VASP, so a repeat in VASP isn't wholly independent. "}, "run_times": ["melt and quench of 2 cells with the learned potential PET-MAD, 64 runs (166 atoms): 2,256 to 5,454 s each on 4 vCPUs (AMD EPYC, Intel Xeon).", "r²SCAN relaxation in our DFT code, 128 runs (166 atoms): 138 to 1,035 s each on 16 vCPUs (AMD EPYC, Intel Xeon).", "HSE06 single point in our DFT code, 4 runs (166 atoms): 427 to 1,024 s each on 16 vCPUs (AMD EPYC, Intel Xeon)."]}